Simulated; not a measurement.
{"formula": "Cs2KAuO2", "space_group": "P4_2/mnm", "property": "refractive index and optical absorption", "method": {"name": "r²SCAN+rVV10 by independent particles, moved to HSE06's gap, without excitons, local fields, phonons or spin–orbit coupling", "program": "dft", "known_error": "In our tests on 54 crystals with direct gaps over 1.2 eV, it missed the refractive index measured below the gap by 3% on average, while Abbe numbers were about a quarter too high, and absorption near the edge was often only half the measured."}, "notes": ["If p, d or f levels of Au form a band edge, spin–orbit coupling mixes them, which can brighten a weak or forbidden transition, though not one that parity forbids.", "The onsets share the error of HSE06's gap. In our tests on 150 semiconductors to which it gave 1 to 4 eV, HSE06 missed the measured gap by 0.3 eV on average, and was up to about 1 eV too narrow in ionic ones.", "Coordinates of k are in the reciprocal axes of the conventional cell.", "The remaining notes are on the crystal's structure and ground state.", "In our tests on compounds of Rh, Ir, Pd, Pt or Au with oxygen or a halogen, the gap in r²SCAN+rVV10 was typically 30 to 50% narrower than HSE06's, which may itself be too wide."], "caution": "Some of these results are doubtful; see the notes after them.", "values": {"refractive_index_at_long_wavelengths": 1.92, "electronic_permittivity": 3.68, "refractive_index_at_589_nm": 2.0, "refractive_index_at_589_nm_by_polarisation": {"across c": 2.01, "along c": 1.97}, "birefringence_at_long_wavelengths": 0.04, "birefringence_at_589_nm": 0.044, "abbe_number": 14, "onset_of_direct_absorption_at_1_per_μm_eV": 3.15, "onset_above_band_gap_eV": 0.44, "onset_of_direct_absorption_at_10_per_μm_eV": 3.47, "direct_absorption_at_589_nm_per_μm": 0, "efficiency_of_an_ideal_solar_cell_0.5_μm_thick_by_direct_absorption_percent": 3.2}, "structure": {"cell": {"a": 6.37, "c": 7.76}, "sites": [["Cs", "4d", 0, 0.5, 0.25], ["K", "2a", 0, 0, 0], ["Au", "2b", 0, 0, 0.5], ["O", "4f", 0.2776, 0.2776, 0]], "relaxed_in": "r²SCAN+rVV10", "starting_structure": "a calculated one, made by putting other elements into a structure from the Materials Project or the Crystallography Open Database and relaxing it with the learned potential PET-OMat"}, "ground_state": {"method": "r²SCAN+rVV10", "program": "dft", "energy_above_hull_meV_per_atom": 39, "magnetic_order": "none"}, "notes_on_the_results": {"notes": ["Every transition is moved up by 0.93 eV, which makes the least direct gap 2.82 eV, as in HSE06. The band gap in HSE06 is 2.71 eV, and without phonons nothing is absorbed between the two.", "The transition across r²SCAN+rVV10's least direct gap, at a point near k = (0, 0, 0.32), is forbidden or nearly so: its Kane energy 2|p|²/m is under 0.01 eV. The first transition at that point whose mean Kane energy is 1 eV or more lies 2.72 eV higher.", "Direct absorption that is under 1 per μm, but can still matter in a thick piece, begins at the least direct gap of 2.82 eV.", "The polarisations' onsets lie close together: their spread, from where one reaches 1 per μm to where all do, is 0.05 eV.", "Up to 10 eV, the mean ε₂, smoothed by 0.1 eV, has peaks of 2.4 at 4.1 eV, 5.2 at 6.4 eV and 4.9 at 7.2 eV.", "Sunlight (AM1.5G) offers 3.9 mA/cm² above the band gap of 2.71 eV, of which a film 500 nm thick on a mirror, with no reflection at its front, absorbs 1.5 by direct transitions. With only the radiative loss of a perfect absorber with that gap, a film's efficiency would be 3.2%.", "Spin–orbit coupling, which is left out, narrows the least direct gap by 0.06 eV, and may move the onsets by as much."]}, "run_times": {"this_property": ["HSE06 single point with band energies (12 atoms, 32 k-points, bands at 3 k-points): 24 s on 16 vCPUs (Intel Xeon).", "r²SCAN+rVV10 single point with independent-particle optics (12 atoms, 54 k-points, 115 bands, k·p interpolation between the k-points): 59 s on 4 vCPUs (Intel Xeon).", "r²SCAN+rVV10 single point with independent-particle optics (12 atoms, 54 k-points, 1 k-point for the optics, 22 empty bands): 24 s on 4 vCPUs (Intel Xeon).", "Together these used 12 vCPU-minutes."]}}